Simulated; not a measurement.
{"series": "Monolayers with V on the site of a cation beside P on the site of an anion", "what_changes": "the host", "about": "These values are gathered from the members' own records, and the series may have further members that aren't given here. A pair of members is compared in the methods that have both. The methods disagree on it if two put it in opposite orders, each by more than any stated margin, and it's otherwise too close to tell if one is within that margin. Signs are counted likewise. A percentage is null where the mean size is within the margin. Agreement between methods doesn't show that they're right.", "quantities": [{"quantity": "the neutral defect's formation energy, with every element from its own phase, in eV", "methods_and_checks": ["Plane-wave DFT, of single defects or pairs in free-standing monolayers, in cells of 72 to 252 sites at Γ, with no spin–orbit coupling. Each charge's lowest shape and spin was searched for, and charged cells are corrected to a lone defect. HSE06, r²SCAN+rVV10 and rev-vdW-DF2 are relaxed on their own lattices. The screened hybrid, whose exact exchange follows the sheet's screening, is a single point on HSE06's structure. X_Y is X on a site of Y, v a vacancy, ad an adatom and i an interstitial. The levels missed their lab check, by about 15% of the gap against 12 that were measured on substrates, and ordered those no better than chance. HSE06's type of doping was right in 24 of 26 cases. No formation energy was checked against a measurement."], "members": [{"member": "V_Mo–P_S in MoS₂", "note": "Its reservoir is a metal that HSE06 suits poorly.", "HSE06": 2.24, "r²SCAN+rVV10": 2.26, "rev-vdW-DF2": 2.26}, {"member": "V_W–P_S in WS₂", "note": "Its reservoir is a metal that HSE06 suits poorly.", "HSE06": 2.04, "r²SCAN+rVV10": 2.0, "rev-vdW-DF2": 2.04}, {"member": "V_W–P_Se in WSe₂", "note": "Its reservoir is a metal that HSE06 suits poorly.", "HSE06": 1.22, "r²SCAN+rVV10": 1.12, "rev-vdW-DF2": 1.14}, {"member": "V_Mo–P_Se in MoSe₂", "note": "Its reservoir is a metal that HSE06 suits poorly.", "HSE06": 1.59, "r²SCAN+rVV10": 1.59, "rev-vdW-DF2": 1.51}, {"member": "V_Mo–P_Te in MoTe₂", "note": "Its reservoir is a metal that HSE06 suits poorly.", "HSE06": 0.36, "r²SCAN+rVV10": 0.37, "rev-vdW-DF2": 0.35}], "agreement": {"margin": 0.1, "all methods": {"on_each_member's_sign": {"agree": 5, "disagree": 0}, "on_each_pair's_order": {"agree": 10, "disagree": 0}}, "r²SCAN+rVV10 against HSE06": {"on_each_member's_sign": {"agree": 5, "disagree": 0}, "on_each_pair's_order": {"agree": 10, "disagree": 0}, "mean_difference": -0.022, "mean_absolute_difference_as_percent_of_the_mean_size": 2.3, "mean_absolute_difference_in_changes_between_members_as_percent_of_their_mean_size": 6.3}, "rev-vdW-DF2 against HSE06": {"on_each_member's_sign": {"agree": 5, "disagree": 0}, "on_each_pair's_order": {"agree": 10, "disagree": 0}, "mean_difference": -0.03, "mean_absolute_difference_as_percent_of_the_mean_size": 2.6, "mean_absolute_difference_in_changes_between_members_as_percent_of_their_mean_size": 6.1}}}, {"quantity": "the (+1/0) level, in eV above the middle of each method's own gap", "methods_and_checks": ["Plane-wave DFT, of single defects or pairs in free-standing monolayers, in cells of 72 to 252 sites at Γ, with no spin–orbit coupling. Each charge's lowest shape and spin was searched for, and charged cells are corrected to a lone defect. HSE06, r²SCAN+rVV10 and rev-vdW-DF2 are relaxed on their own lattices. The screened hybrid, whose exact exchange follows the sheet's screening, is a single point on HSE06's structure. X_Y is X on a site of Y, v a vacancy, ad an adatom and i an interstitial. The levels missed their lab check, by about 15% of the gap against 12 that were measured on substrates, and ordered those no better than chance. HSE06's type of doping was right in 24 of 26 cases. No formation energy was checked against a measurement."], "members": [{"member": "V_Mo–P_S in MoS₂", "note": "HSE06's gap is 2.22 eV. At the charge +1, r²SCAN+rVV10 has another shape or spin than HSE06, and rev-vdW-DF2 starts from that.", "HSE06": -1.23, "screened hybrid": -1.2, "r²SCAN+rVV10": -1.14, "rev-vdW-DF2": -1.1}, {"member": "V_W–P_S in WS₂", "note": "HSE06's gap is 2.36 eV. The defect overlaps its images, so this value depends on the cell's size. In r²SCAN+rVV10 it moves by -0.17 eV from Γ to the zone's boundary.", "HSE06": -1.33, "screened hybrid": -1.3, "r²SCAN+rVV10": -1.21, "rev-vdW-DF2": -1.18}, {"member": "V_W–P_Se in WSe₂", "note": "HSE06's gap is 2.08 eV. The defect overlaps its images, so this value depends on the cell's size. In r²SCAN+rVV10 it moves by -0.17 eV from Γ to the zone's boundary.", "HSE06": -1.18, "screened hybrid": -1.15, "r²SCAN+rVV10": -1.06, "rev-vdW-DF2": -1.03}, {"member": "V_Mo–P_Se in MoSe₂", "note": "HSE06's gap is 1.98 eV.", "HSE06": -1.07, "screened hybrid": -1.04, "r²SCAN+rVV10": -0.98, "rev-vdW-DF2": -0.98}, {"member": "V_Mo–P_Te in MoTe₂", "note": "HSE06's gap is 1.57 eV.", "HSE06": -0.83, "screened hybrid": -0.76, "r²SCAN+rVV10": -0.75, "rev-vdW-DF2": -0.75}], "agreement": {"margin": 0.1, "all methods": {"on_each_member's_sign": {"agree": 5, "disagree": 0}, "on_each_pair's_order": {"agree": 7, "disagree": 0, "too_close_to_tell": 3}}, "screened hybrid against HSE06": {"on_each_member's_sign": {"agree": 5, "disagree": 0}, "on_each_pair's_order": {"agree": 8, "disagree": 0, "too_close_to_tell": 2}, "mean_difference": 0.038, "mean_absolute_difference_as_percent_of_the_mean_size": 3.4, "mean_absolute_difference_in_changes_between_members_as_percent_of_their_mean_size": 6.9}, "r²SCAN+rVV10 against HSE06": {"on_each_member's_sign": {"agree": 5, "disagree": 0}, "on_each_pair's_order": {"agree": 7, "disagree": 0, "too_close_to_tell": 3}, "mean_difference": 0.1, "mean_absolute_difference_as_percent_of_the_mean_size": 8.9, "mean_absolute_difference_in_changes_between_members_as_percent_of_their_mean_size": 9.5}, "rev-vdW-DF2 against HSE06": {"on_each_member's_sign": {"agree": 5, "disagree": 0}, "on_each_pair's_order": {"agree": 7, "disagree": 0, "too_close_to_tell": 3}, "mean_difference": 0.12, "mean_absolute_difference_as_percent_of_the_mean_size": 10.6, "mean_absolute_difference_in_changes_between_members_as_percent_of_their_mean_size": 17.2}}}, {"quantity": "the (0/-1) level, in eV above the middle of each method's own gap", "methods_and_checks": ["Plane-wave DFT, of single defects or pairs in free-standing monolayers, in cells of 72 to 252 sites at Γ, with no spin–orbit coupling. Each charge's lowest shape and spin was searched for, and charged cells are corrected to a lone defect. HSE06, r²SCAN+rVV10 and rev-vdW-DF2 are relaxed on their own lattices. The screened hybrid, whose exact exchange follows the sheet's screening, is a single point on HSE06's structure. X_Y is X on a site of Y, v a vacancy, ad an adatom and i an interstitial. The levels missed their lab check, by about 15% of the gap against 12 that were measured on substrates, and ordered those no better than chance. HSE06's type of doping was right in 24 of 26 cases. No formation energy was checked against a measurement."], "members": [{"member": "V_Mo–P_S in MoS₂", "note": "HSE06's gap is 2.22 eV.", "HSE06": -0.31, "screened hybrid": -0.29, "r²SCAN+rVV10": -0.27, "rev-vdW-DF2": -0.28}, {"member": "V_W–P_S in WS₂", "note": "HSE06's gap is 2.36 eV.", "HSE06": -0.4, "screened hybrid": -0.38, "r²SCAN+rVV10": -0.34, "rev-vdW-DF2": -0.34}, {"member": "V_W–P_Se in WSe₂", "note": "HSE06's gap is 2.08 eV.", "HSE06": -0.34, "screened hybrid": -0.32, "r²SCAN+rVV10": -0.29, "rev-vdW-DF2": -0.29}, {"member": "V_Mo–P_Se in MoSe₂", "note": "HSE06's gap is 1.98 eV.", "HSE06": -0.2, "screened hybrid": -0.24, "r²SCAN+rVV10": -0.18, "rev-vdW-DF2": -0.18}, {"member": "V_Mo–P_Te in MoTe₂", "note": "HSE06's gap is 1.57 eV.", "HSE06": 0.18, "screened hybrid": 0.12, "r²SCAN+rVV10": 0.15, "rev-vdW-DF2": 0.16}], "agreement": {"margin": 0.1, "all methods": {"on_each_member's_sign": {"agree": 5, "disagree": 0}, "on_each_pair's_order": {"agree": 5, "disagree": 0, "too_close_to_tell": 5}}, "screened hybrid against HSE06": {"on_each_member's_sign": {"agree": 5, "disagree": 0}, "on_each_pair's_order": {"agree": 5, "disagree": 0, "too_close_to_tell": 5}, "mean_difference": -0.008, "mean_absolute_difference_as_percent_of_the_mean_size": 11.2, "mean_absolute_difference_in_changes_between_members_as_percent_of_their_mean_size": 16.9}, "r²SCAN+rVV10 against HSE06": {"on_each_member's_sign": {"agree": 5, "disagree": 0}, "on_each_pair's_order": {"agree": 6, "disagree": 0, "too_close_to_tell": 4}, "mean_difference": 0.028, "mean_absolute_difference_as_percent_of_the_mean_size": 14.0, "mean_absolute_difference_in_changes_between_members_as_percent_of_their_mean_size": 16.2}, "rev-vdW-DF2 against HSE06": {"on_each_member's_sign": {"agree": 5, "disagree": 0}, "on_each_pair's_order": {"agree": 6, "disagree": 0, "too_close_to_tell": 4}, "mean_difference": 0.028, "mean_absolute_difference_as_percent_of_the_mean_size": 12.6, "mean_absolute_difference_in_changes_between_members_as_percent_of_their_mean_size": 14.6}}}]}